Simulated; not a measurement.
{"formula": "MgTi2O5", "space_group": "C2/c", "property": "elastic stiffness", "method": {"name": "r²SCAN, from the stresses under strains of about 1% with the atoms relaxed, at 0 K", "program": "dft", "known_error": "In our tests of r²SCAN on semiconductors and insulators without moments, the bulk modulus was typically 6% from the measured one (167 crystals), and the shear modulus 4%, mostly too high (57)."}, "notes": ["The constants are the independent ones, in Voigt's notation, with x along a and y in the plane of a and b.", "The first three moduli are a polycrystal's, as Hill's means of Reuss's and Voigt's bounds, and they give the sound speeds and the Debye temperature. The hydrostatic bulk modulus is a single crystal's, in the limit of zero pressure. The minimum conductivity is Cahill's estimate of what vibrations alone would carry in the same solid fully disordered, at high temperature, and isn't the crystal's.", "An elastically stable crystal can still have unstable vibrations.", "The remaining notes are on the crystal's structure and ground state.", "In a wide-gap oxide of Ti, V, Nb, Ta, Mo or W, the gap in r²SCAN is typically 0 to 15% below the measured edge of absorption, by our tests."], "structure": {"cell": {"a": 10.004, "b": 5.124, "c": 7, "beta": 110.33}, "sites": [["Mg", "4a", 0, 0, 0], ["Ti", "8f", 0.1343, 0.4843, 0.2216], ["O", "4e", 0, 0.2171, 0.25], ["O", "8f", 0.0864, 0.3518, 0.9458], ["O", "8f", 0.1942, 0.173, 0.6638]], "relaxed_in": "r²SCAN", "starting_structure": "a calculated one from the Open Quantum Materials Database"}, "values": {"bulk_modulus_GPa": 177, "shear_modulus_GPa": 89.0, "young_modulus_GPa": 229, "poisson_ratio": 0.28, "elastically_stable": true, "elastic_constants_GPa": {"C11": 304, "C12": 129, "C13": 138, "C22": 297, "C23": 74.9, "C33": 319, "C44": 88.1, "C55": 86.7, "C66": 86.6, "C15": 7.1, "C25": 21.0, "C35": -17.1, "C46": 10.9}, "density_g_per_cm3": 3.95, "hydrostatic_bulk_modulus_GPa": 176, "bulk_modulus_bounds_GPa": [176, 178], "shear_modulus_bounds_GPa": [87.1, 90.8], "universal_anisotropy_index": 0.23, "bulk_over_shear_modulus": 1.99, "young_moduli_along_x_y_z_GPa": [210, 237, 250], "linear_compressibilities_along_x_y_z_per_TPa": [1.45, 2.26, 1.96], "longitudinal_sound_speed_km_per_s": 8.66, "transverse_sound_speed_km_per_s": 4.75, "mean_sound_speed_km_per_s": 5.29, "debye_temperature_K": 719, "minimum_lattice_thermal_conductivity_W_per_m_K": 2.1}, "measured": ["Measured on MgTi2O5 (Cmcm): Young's modulus 241 GPa (polycrystal).", "Measured on MgTi2O5 (Cmcm): Young's modulus 250 GPa (298 K).", "Measured on MgTi2O5 (karrooite, pseudobrookite type, Cmcm): bulk modulus 165 GPa (ordered cations, isothermal, K' fixed at 4, high-pressure X-ray diffraction).", "Measured on MgTi2O5 (karrooite (pseudobrookite type), Cmcm): bulk modulus 158 GPa (disordered cations, K' fixed at 4, high-pressure X-ray diffraction).", "Measured on MgTi2O5 (karrooite (pseudobrookite type), Cmcm): bulk modulus 165 GPa (ordered cations, K' fixed at 4, high-pressure X-ray diffraction).", "Measured on MgTi2O5 (Cmcm): density 3.66 g/cm³.", "Measured on MgTi2O5 (Cmcm): density 3.58 g/cm³."], "ground_state": {"method": "r²SCAN", "program": "dft", "energy_above_hull_meV_per_atom": 23, "magnetic_order": "none"}, "notes_on_the_results": {"notes": ["The remaining notes are on the crystal's structure and ground state.", "The crystal lies 23 meV per atom above another structure of this formula, one from the Materials Project in space group Cmcm."]}, "run_times": {"this_property": ["r²SCAN relaxation in a fixed cell for the elastic constants, 8 runs (16 atoms, 120 k-points): from 10 s to 21 s (both of those: 6 steps) on 16 vCPUs, summing to 2.0 min."]}}